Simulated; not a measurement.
{"formula": "Ti6RhTe2", "space_group": "P-62m", "property": "plasma frequency and Fermi velocity", "method": {"name": "r²SCAN", "program": "The DFT code and BoltzTraP2 26.3.1", "known_error": "In our tests on 28 metals, its plasma frequencies missed the measured ones by 13% in the median and were mostly too high, most of all in the magnets Fe and FeSn, at 1.7 and 2.6 times the measured."}, "notes": ["BoltzTraP2 interpolated the bands from 120 irreducible k-points. The sums over the Fermi surface are at 300 K, without spin–orbit coupling. The plasma frequency is Drude's, unscreened. All electrons are taken to have one mean free path λ, which isn't calculated. Correlations that make electrons heavier are left out."], "structure": {"cell": {"a": 7.289, "c": 3.488}, "sites": [["Ti", "3f", 0.4046, 0, 0], ["Ti", "3g", 0.7522, 0, 0.5], ["Rh", "1a", 0, 0, 0], ["Te", "2d", "1/3", "2/3", 0.5]], "relaxed_in": "r²SCAN", "starting_structure": "a calculated one from the Open Quantum Materials Database"}, "values": {"plasma_frequency_eV": 2.81, "rms_fermi_velocity_1e5_m_per_s": 2.59, "resistivity_times_mean_free_path_1e-16_ohm_m2": 17.2, "lowest_plasma_frequency_eV": 1.63, "highest_plasma_frequency_eV": 4.28, "resistivity_times_mean_free_path_along_best_axis_1e-16_ohm_m2": 7.53, "resistivity_times_mean_free_path_along_worst_axis_1e-16_ohm_m2": 47.6}, "ground_state": {"method": "r²SCAN", "program": "dft", "energy_above_hull_meV_per_atom": 75, "magnetic_order": "none"}, "notes_on_the_results": {"notes": ["The plasma frequency is 1.63 eV in the ab plane and 4.28 along c, with a root mean square of 2.81. On their own k-mesh, these sums have 0.80 states per eV and atom at the Fermi level.", "The resistivity times λ is 47.6 × 10⁻¹⁶ Ω m² in the ab plane and 7.53 along c, with a harmonic mean of 17.2."]}, "run_times": {"this_property": ["r²SCAN single point with band energies, 2 runs (9 atoms, 396 k-points): 21 s (bands at 56 k-points) and 30 s (bands at 120 k-points) on 4 vCPUs (AMD EPYC).", "r²SCAN single point with band energies (9 atoms, 396 k-points, bands at 320 k-points): 21 s on 16 vCPUs (AMD EPYC).", "BoltzTraP2, band interpolation and Boltzmann transport, 2 runs (9 atoms, 11 bands): 5 s (56 irreducible k-points) and 6 s (120 irreducible k-points) on 4 vCPUs (AMD EPYC).", "Together these used 9.7 vCPU-minutes."]}}